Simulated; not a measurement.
{"formula": "Na3Ho3HfS8", "space_group": "R-3m", "property": "Bader charges", "method": {"name": "r²SCAN, with Bader's analysis of the density", "program": "our DFT code", "known_error": "In our tests on ten compounds of lanthanides with 4f in the core, our DFT code's charge on the lanthanide was 0.03 to 0.08 e higher than VASP's, and no other element's differed by more."}, "notes": ["Sites are numbered by element in the order of the structure's list, and are given only where an element's atoms differ by 0.05 e or more.", "A Bader charge is not an oxidation state: in a salt it's usually smaller, and in an alloy it also counts how the atoms share the space.", "Our own script averages the atoms' charges, and gives any maximum of the density on a bond between two like atoms of a non-metal or metalloid to those atoms.", "The values leave out spin–orbit coupling.", "The remaining notes are on the crystal's structure and ground state.", "Ho is calculated as trivalent, with its 4f electrons held in the core, so their moment and levels are left out. Its PAW file is pslibrary's, regenerated with an added f projector that was set by agreement with VASP.", "The gap in r²SCAN is usually too narrow, but the 4f levels that are left out, above all Pr's and Tb's, can really lie inside a wide gap, and make the real one narrower still.", "The ground state's values with spin–orbit coupling are our DFT code's without it, plus the changes that VASP finds in r²SCAN, since our DFT code can't add it with our PAW files that hold 4f electrons in the core."], "structure": {"cell": {"a": 7.787, "c": 19.986}, "sites": [["Na", "9d", 0.5, 0, 0.5], ["Ho", "9e", 0.5, 0, 0], ["Hf", "3a", 0, 0, 0], ["S", "6c", 0, 0, 0.2576], ["S", "18h", 0.1579, 0.8421, 0.0724]], "relaxed_in": "r²SCAN", "starting_structure": "a calculated one from the Alexandria database"}, "values": {"mean_charges_e": {"Na": 0.87, "Ho": 1.97, "Hf": 2.29, "S": -1.35}, "charges_of_unlike_sites_e": {"S1": -1.41, "S2": -1.33}, "mean_basin_volumes_Å3": {"Na": 9.3, "Ho": 15.1, "Hf": 12.3, "S": 32.7}}, "ground_state": {"method": "r²SCAN", "program": "our DFT code", "energy_above_hull_meV_per_atom": 0, "magnetic_order_without_4f_moments": "none"}, "run_times": {"this_property": ["Our DFT code, r²SCAN single point with Bader charges (15 atoms, 5×5×5 k-mesh): 52 s on 4 vCPUs (Intel Xeon)."]}}